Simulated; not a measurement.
{"defect": "Sb in place of Si", "place": "2.1 Å into the Si₀.₇₅Ge₀.₂₅ from interface 1, the (001) interface of Si₀.₇₅Ge₀.₂₅ under Si", "stack": "Si₀.₇₅Ge₀.₂₅ on Si(001)", "series": ["an impurity on one Si site of Si₀.₇₅Ge₀.₂₅ (at atom Si102) in a stack of Si₀.₇₅Ge₀.₂₅ on Si(001), by its element"], "model": "The clean cell has 240 atoms and is 12.2 × 12.2 Å in the plane. It repeats 17 Å of Si₀.₇₅Ge₀.₂₅ and 16 Å of Si, with no vacuum. The cell is a coherent (001) superlattice of 17 Å of Si₀.₇₅Ge₀.₂₅ and 16 Å of Si, with Si's r²SCAN lattice constant in the plane (a = 5.444 Å). The Si₀.₇₅Ge₀.₂₅ is compressed by 0.9%. The alloy is quasi-random, with nearly its mean composition in each plane, and its band edges are those of a small cell that was chosen to match larger random ones'. It was built from the ideal lattices, and r²SCAN relaxed its atoms and, with the alloy ordered, its period.", "method": "Plane-wave PAW DFT in our DFT code, with waves that fade out about a cutoff of 510 eV and end at 561, the one k-point (¼, ¼, ¼) and 0.01 eV of Gaussian smearing. The meta-GGA r²SCAN and the screened hybrid HSE06 each relaxed all the atoms, at a fixed lattice. The learned potential PET-MAD, which knows no charge, relaxed 46 starts near this site and proposed 6 forms. Rough neutral single points, and then the relaxed states' orbitals, suggested which charges could be stable with the Fermi level between about -0.2 and 1.1 eV on HSE06's scale below. No charge past ±4 was tried, nor past ±2 in a cell that differs from the clean one only by an O atom or an added H. r²SCAN relaxed the likeliest forms, and some that were built by rule, with the charge +1, 0 or −1. In each charge that it held, it also relaxed any new form among the lowest two that another learned potential found from those forms and 32 or more distortions. That search had two rounds, whose starts and forms are counted together, repeats included. The second had more and other distortions, and handed up to twice as many forms to r²SCAN. HSE06 relaxed the lowest of them and further starts, with the charge +1 or −1. Each charge's lowest state was then solved again, in every functional, with a free spin and a search for lower electronic states. A charge counts only if it stays at the defect. Its periodic images are removed by this study's own solution of Komsa and Pasquarello's model, with a Gaussian charge and a fitted dipole between layers of calculated permittivity, lined up at the far atoms. As a check, HSE06 relaxed each state again in a cell of twice the area, without that search. A layer's band edges are calculated apart, in the same functional on a k-mesh, and lined up by the potential at its inner atoms. They are the bulk material's, and lack a thin layer's confinement, though a monolayer's are those of the lone sheet. A crystal's have r²SCAN's shift from spin–orbit coupling, which nothing else has, and a glass's lie in the tails of its bands. No energy has vibrations or temperature.", "known_errors": "Against 10 measured levels of dangling bonds at Si and SiC under SiO₂, HSE06 was 0.58 eV off on average (28% of the gap). That failed our check, as it did no better between like cases than predicting no change. On Si its +1/0 levels were on average 0.31 eV too low (28%), and its 0/−1 levels 0.13 eV too high (12%). On SiC those of a C adatom over a second-layer C, which may not be the measured centre, were 2.01 eV too high (62%). Against 46 measured levels of main-group defects in bulk crystals, placed in the middle of such stacks' channels, HSE06 gave a value for 43, and was 0.13 eV off on average (7% of the gap). That missed our marks, but beat predicting no change between like cases. Against 24 measured levels of transition metals placed likewise, HSE06 was 0.18 eV off on average (13% of the gap). That passed our check. Against 7 measured valence offsets of heterojunctions, HSE06 was 0.12 eV off on average (23% of their size). That missed our marks, but beat predicting no change between like cases. HSE06's isotropic hyperfine couplings were a median of 22% from 9 measured ones. That missed our marks, but beat predicting no change between like cases. This stack's HSE06 barrier for holes from Si₀.₇₅Ge₀.₂₅ into Si, as a mean over its interfaces, is 0.04 eV (21%) over the median of 4 laboratories' measurements. A 4×4 k-mesh moved r²SCAN's formation energies of seven defects by up to 0.03 eV (about 1%) in a stack on Si that is 12 Å wide, and a Si vacancy's by 0.18 eV (about 5%) in one of 11 Å. The search for forms had one round unless the method says two, and it can miss a lower one, above all in a glass. After one round, a harder search put some charge over 0.1 eV lower in r²SCAN in 18 of 70 random defects, by 0.55 eV on average (19% of those formation energies) and up to 1.3. After two, a third round did so in 8 of 50 others, by 0.47 eV on average (23% of those formation energies) and up to 1.0. A state with fewer than two unpaired electrons had our DFT code's light search for lower electronic states, and its standard one lowered none of 180 such states. In 139 defects, VASP's r²SCAN levels on the same structures differed by 0.02 eV on average (0.8% of the first layer's HSE06 gap).", "notes": ["None of the other charges that were tried gave HSE06 a deep level in that range. This cell can't show a shallow level."], "conventions": "Edges, levels and orbitals count from each functional's own valence edge of Si₀.₇₅Ge₀.₂₅, where that layer comes nearest to the defect. A formation energy has the Fermi level there, and exchanges atoms with rhombohedral Sb and Si. A solid element has its r²SCAN structure, a dense k-mesh, and no spin unless it's Cr, Mn, Fe, Co or Ni. Atoms keep their numbers in the clean stack. The near atoms' places count from the defect's centre, with z across the layers. Each is at its periodic image nearest that, so a bond may cross the cell's edge. An IAO charge is an atom's charge in our DFT code's intrinsic atomic orbitals.", "the_site_in_the_clean_stack_in_HSE06": {"atoms": [{"atom": "Si102", "bonds_angstrom": ["Si 2.354", "Si 2.360", "Si 2.360", "Si 2.360"], "bond_angles_degrees": [107.9, 108.9, 109.3, 110.1, 110.3, 110.4], "iao_charge": 0.0}]}, "band_edges_eV": {"HSE06": {"Si₀.₇₅Ge₀.₂₅": {"valence": 0.0, "conduction": 0.91}, "Si": {"valence": -0.26, "conduction": 0.86}}, "HISS": {"Si₀.₇₅Ge₀.₂₅": {"valence": 0.0, "conduction": 1.17}, "Si": {"valence": -0.28, "conduction": 1.12}}, "TASK": {"Si₀.₇₅Ge₀.₂₅": {"valence": 0.0, "conduction": 0.83}, "Si": {"valence": -0.25, "conduction": 0.76}}, "r²SCAN": {"Si₀.₇₅Ge₀.₂₅": {"valence": 0.0, "conduction": 0.57}, "Si": {"valence": -0.24, "conduction": 0.52}}, "G₀W₀ from HSE06, in the bulk crystal, on HSE06's scale, with no like correction to the defect's levels": {"known_error": "G₀W₀'s edges aren't shown to be better than the hybrids'. It has no vertex terms or vibrations, its gap of Si is 1.41 eV, or 26% over the 1.12 measured at room temperature, and a start from r²SCAN made seven crystals' gaps 6 to 15% narrower.", "Si₀.₇₅Ge₀.₂₅": {"valence": -0.55, "conduction": 0.62}, "Si": {"valence": -0.81, "conduction": 0.6}}}, "lowest held charges as the Fermi level rises through the gap of Si₀.₇₅Ge₀.₂₅": {"HSE06": ["+1"], "HISS": ["+1"], "TASK": ["+1"], "r²SCAN": ["+1"]}, "charge_states": [{"charge": "+1", "formation_energy_eV": {"HSE06": 0.33, "HISS": 0.06, "r²SCAN": 0.6}, "in_HSE06": {"net_spin_moment_mu_B": 0, "atoms": [{"atom": "Sb241", "bonds_angstrom": {"Si117": 2.555, "Si112": 2.559, "Si92": 2.56, "Si97": 2.56}, "bond_angles_degrees": [107.8, 108.8, 109.3, 110.2, 110.3, 110.4], "iao_charge": 0.3}], "new_bonds_angstrom": {"Si92–Sb241": 2.56, "Si97–Sb241": 2.56, "Si112–Sb241": 2.56, "Si117–Sb241": 2.55}, "largest_move_of_a_host_atom_angstrom": {"within 5 Å": 0.2, "beyond": 0.04}, "included_correction_for_periodic_images_eV": 0.05, "near_atoms_angstrom": {"Sb241": [0.0, 0.0, 0.0], "Si117": [0.66, -1.95, 1.51], "Si112": [-0.65, 1.97, 1.5], "Si92": [-1.97, -0.66, -1.49], "Si97": [1.99, 0.63, -1.49], "Si109": [-3.66, -1.23, 0.01], "Si110": [-1.25, 3.67, 0.01], "Si107": [3.69, 1.23, 0.01], "Si82": [1.24, 2.43, -2.77], "Ge106": [1.22, -3.7, -0.01], "Si90": [-2.48, 1.22, -2.78], "Si122": [1.25, 2.46, 2.78], "Si127": [2.47, -1.21, 2.79], "Si121": [-1.21, -2.45, 2.82], "Si130": [-2.43, 1.23, 2.83], "Si81": [-1.22, -2.46, -2.81], "Si87": [2.45, -1.25, -2.82]}}, "change of HSE06's formation energy in a cell of twice the area, eV": 0.0}], "charges_tried_and_not_held": {"HSE06": {"−1": "an electron lay in the stack's own empty states, wholly or in part"}, "r²SCAN": {"0": "an electron lay in the stack's own empty states, wholly or in part", "−1": "an electron lay in the stack's own empty states, wholly or in part"}}, "agreement_of_the_functionals": {"formation_energies_of_one_sign": "1 of 1"}, "run_times": ["r²SCAN relaxation in our DFT code (240 atoms): 38 s on 16 vCPUs (AMD EPYC).", "search of the defect's forms with the learned potential PET-MAD, 2 runs (240 atoms): 152 to 210 s each on 16 vCPUs (AMD EPYC).", "r²SCAN single point with a search for lower states in our DFT code (240 atoms): 121 s on 16 vCPUs (AMD EPYC).", "r²SCAN rough single points on the proposed forms in our DFT code (240 atoms): 107 s on 16 vCPUs (AMD EPYC 9755).", "r²SCAN relaxation in our DFT code, 7 runs (240 atoms): 9 to 21 s each on one H100.", "relaxations with a learned potential, and not DFT, 2 runs (240 atoms): 3 to 7 s each on one shared H100.", "r²SCAN single point with a search for lower states in our DFT code (240 atoms): 12 s on one H100.", "HSE06 relaxation in our DFT code, 2 runs (240 to 480 atoms): 15 to 34 s each on one H200.", "HSE06 single point with a search for lower states in our DFT code (240 atoms): 36 s on one H200.", "HSE06 relaxation in our DFT code, 4 runs (240 to 480 atoms): 20 to 35 s each on one H100.", "HSE06 single point with a search for lower states in our DFT code (240 atoms): 40 s on one H100.", "HISS single point with a search for lower states in our DFT code (240 atoms): 54 s on one H100.", "HISS single point with a search for lower states in our DFT code (240 atoms): 59 s on one H200.", "TASK single point with a search for lower states in our DFT code (240 atoms): 18 s on one H100.", "TASK single point with a search for lower states in our DFT code (240 atoms): 140 s on 16 vCPUs (AMD EPYC)."]}